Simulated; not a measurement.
{"material": "amorphous Ge₅Te₈₉Se₆", "nominal_atomic_percent": {"Ge": 5.0, "Se": 6.0, "Te": 89.0}, "how_its_cells_were_made": "A learned potential (a NEP) cooled 6 melts of about 100 atoms (starting temperature 1200 K) at 0.7 K/ps, under 0.3 GPa, and another, PET-MAD, annealed them. VASP, in r²SCAN+rVV10 without spin, then relaxed each glass's atoms and volume at 0 K. The melts were cooled under a load, which was chosen to bring six trial glasses near their measured densities. So fast a quench leaves more disorder than a real glass has, and the composition may really crystallise or unmix.", "cells": 6, "density": {"method": "The volume that VASP's r²SCAN+rVV10 gave after the learned potential's quench.", "known_error": "It was about 4% under the measured density in 32 chalcogenide glasses and films.", "g_per_cm3": 5.61}, "thermal_conductivity": {"method": "Calculated by the harmonic theory of Allen and Feldman, in r²SCAN+rVV10 without spin, by our plane-wave PAW DFT code. That relaxed each cell's atoms again at its volume, to 0.003 eV/Å, and found its force constants by perturbation theory, at 300 eV and Γ. They were interpolated to 4×4×4 wavevectors, with the long-ranged forces of the Born charges. Those forces are left out in cells 1, 2, 3, 4 and 5, and the levels there are smeared by 0.05 eV. A mode's diffusivity sums its couplings to the others by the heat flux, and we gave that sum's delta function a Gaussian's standard deviation of 0.25 to 0.26 meV, which is four spacings of the lower half of the modes. The modes have Bose–Einstein statistics, and the structure is frozen at every temperature. Anharmonicity, the long free paths of sound waves, any electrons' heat and a film's interfaces are left out.", "known_error": "It usually reads low, and it failed its check on changes. For about 35 chalcogenide glasses and films at room temperature, it gave a median of about 0.75 of the measured value, and 0.6 to 1.15 for eight in ten. Most bulk selenides read about 0.7, as did Ge₂Sb₂Te₅, the best-measured film, while one laboratory's films and two Te-rich glasses mostly read high. It followed the changes among bulk Ge–Ga–Se glasses, but among like tellurides it did worse than assuming none. Other temperatures are unchecked, and many such glasses soften or crystallise below 600 K.", "numerical_tests": "In tests on about ten chalcogenide cells, another k-point moved the value at 300 K by up to 4%, and the recommended 500 eV by about 1% at most. Leaving out the Born charges' forces lowered it by 2 to 6%. VASP's force constants, with our own sum, gave 7% more in one cell. Twice the atoms moved GeSe₂'s by −1 ± 3%.", "cautions": ["Some of these results are doubtful; see the notes after them."], "at_300_k_w_per_m_k": 0.139, "its_standard_error_over_the_cells": 0.003, "by_cell_at_300_k_w_per_m_k": {"1": 0.142, "2": 0.145, "3": 0.13, "4": 0.135, "5": 0.132, "6": 0.149}, "thermal_diffusivity_at_300_k_mm2_per_s": 0.124, "by_temperature_w_per_m_k": {"100 K": 0.132, "150 K": 0.136, "200 K": 0.138, "250 K": 0.138, "300 K": 0.139, "400 K": 0.139, "500 K": 0.139, "600 K": 0.14}, "notes_on_the_results": {"cautions": ["In cells 1, 2, 3 and 6, some interpolated modes away from Γ are imaginary, and are left out.", "Cell 1: It had an imaginary mode of 10.2 cm⁻¹ at Γ, and was pushed along that and relaxed again.", "Cell 2: Its response to a field was very uneven, or off by over 10% by the program's estimate, so it was run again without the field."]}}, "minimum_thermal_conductivity": {"method": "Cahill and Pohl's formula, for comparison, with the speeds of sound from Voigt's averages of VASP's r²SCAN+rVV10 elastic constants. For those a learned potential proposed how the ions follow a strain.", "known_error": "It reads high. For about 35 chalcogenides, the value at 300 K was a median 1.3 times the measured one, and 1.1 to 2.1 for eight in ten. Such cells' Young's moduli average about 14% under the measured ones, so the speeds are probably a little low.", "longitudinal_and_transverse_speeds_km_per_s": [2.11, 1.12], "at_300_k_w_per_m_k": 0.22, "at_high_temperature_w_per_m_k": 0.22}, "thermodynamics": {"method": "Our harmonic sums over the same r²SCAN+rVV10 modes of our DFT code, at constant volume.", "known_error": "They weren't checked against measurements. They leave out anharmonicity, expansion, the glass transition and the configurational entropy.", "heat_capacity_j_per_g_k": {"100 K": 0.172, "150 K": 0.188, "200 K": 0.195, "250 K": 0.198, "300 K": 0.2, "400 K": 0.202, "500 K": 0.203, "600 K": 0.203}, "vibrational_entropy_at_300_k_j_per_k_and_mole_of_atoms": 51.2, "zero_point_energy_mev_per_atom": 17.0}, "vibrations": {"method": "Our sums over the same harmonic r²SCAN+rVV10 modes and Allen–Feldman diffusivities of our DFT code, with the cells pooled. A participation ratio is 1 where all atoms share a mode's energy equally.", "known_error": "They weren't checked against measurements. In four cells of various glasses, VASP's wavenumbers agreed within about 5 cm⁻¹ (root mean square). So small a cell describes the lowest band poorly, and overstates a localised mode's participation ratio.", "columns": ["per cent of the modes", "their mean diffusivity in mm²/s", "per cent of the conductivity at 300 K", "their mean participation ratio at Γ", "per cent of the infrared intensity at Γ, by the Born charges of cell 6"], "by_wavenumber_per_cm": {"0 to 20": [4.6, 0.452, 17.1, 0.44, 1.3], "20 to 40": [14.6, 0.242, 29.1, 0.49, 7.3], "40 to 60": [17.1, 0.172, 24.3, 0.49, 11.8], "60 to 80": [16.4, 0.12, 16.0, 0.42, 17.2], "80 to 100": [10.7, 0.068, 5.9, 0.28, 16.3], "100 to 120": [6.3, 0.04, 2.0, 0.15, 11.0], "120 to 140": [7.5, 0.042, 2.6, 0.18, 13.0], "140 to 160": [9.6, 0.028, 2.1, 0.17, 8.4], "160 to 180": [7.6, 0.014, 0.8, 0.09, 5.0], "180 to 200": [0.9, 0.001, 0.0, 0.03, 1.6], "200 to 220": [1.8, 0.001, 0.0, 0.03, 1.7], "220 to 240": [1.3, 0.001, 0.0, 0.03, 1.6], "240 to 260": [0.6, 0.0, 0.0, 0.03, 0.7], "260 to 280": [0.8, 0.001, 0.0, 0.03, 2.4], "280 to 300": [0.2, 0.0, 0.0, 0.03, 0.7]}}, "run_times": ["r²SCAN+rVV10 relaxation, perturbation theory and Allen–Feldman sums in our DFT code, 5 runs (100 atoms): 3,423 to 7,235 s each on 16 vCPUs (AMD EPYC).", "r²SCAN+rVV10 relaxation, perturbation theory with a field and Allen–Feldman sums in our DFT code, 2 runs (100 atoms): 3,463 to 3,940 s each on 16 vCPUs (AMD EPYC)."]}